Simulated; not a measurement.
{"formula": "MnTaNbO6", "space_group": "P4_2nm", "property": "relaxed structure and formation energy", "method": {"name": "r²SCAN+U (U = 1.7 eV on Mn)", "program": "dft", "known_error": "On oxides and halides with a U in our tests, it missed measured formation enthalpies by 0.03 eV per atom and volumes by 1% on average. Its competing phases and elements may have used any of our builds. Put on one zero, their energies agreed within 0.13 meV per atom in nine of ten, but about one magnetic run in fifty ended in another state."}, "notes": ["The values with spin–orbit coupling rest on a further run, with no atom moved and the spins started along c. All the others leave it out.", "The hull is built from a list of measured and predicted phases of these elements, in the same method. Most of those were relaxed by a learned potential and then loosely by DFT, which in a few left the potential's cell as it was.", "The energies of the metals with a U, and of O₂, F₂ and Cl₂, each have a shift that is fitted to measured formation enthalpies.", "A label such as O1 counts that element's sites, in the structure's order.", "Its gap is called direct or indirect in the zone of the magnetic cell, which is twice as large as the crystal's primitive cell and folds its bands.", "In our tests on oxides of divalent Mn or Ni, the gap in r²SCAN with a U was mostly too narrow, by up to 1.8 eV.", "r²SCAN+U can choose the wrong magnetic order, or give one to a crystal that really has none."], "caution": "Some of these results are doubtful; see the notes after them.", "values": {"formation_energy_eV_per_atom": -2.907, "energy_above_hull_meV_per_atom": 25, "band_gap_eV": 1.9, "gap_is_direct": true, "least_direct_gap_eV": 1.9, "density_g_per_cm3": 6.63, "volume_Å3_per_atom": 11.81, "magnetic_order": "antiferromagnetic", "kind_of_order_is_decided_in_this_method": true, "net_moment_μB_per_formula_unit": 0.0, "formation_energy_with_spin_orbit_eV_per_atom": -2.905, "band_gap_with_spin_orbit_eV": 1.89, "dimensions_of_bonding": 3, "is_polar": true, "nearest_neighbours_Å": {"Nb–O": 1.98, "Ta–O": 1.98, "Mn–O": 2.13}, "neighbours": {"Mn": "6 O (2 at 2.13 and 4 at 2.19 Å) [MnO₆ octahedron, angles 79 to 101°]", "Ta": "6 O (4 at 1.98 and 2 at 2.00 Å) [TaO₆ octahedron, angles 78 to 96°]", "Nb": "6 O (2 at 1.98, 2 at 1.99 and 2 at 2.01 Å) [NbO₆ octahedron, angles 77 to 97°]", "O1": "1 Ta at 2.00 Å, 1 Nb at 2.01 Å and 1 Mn at 2.13 Å", "O2": "1 Ta at 1.98 Å, 1 Nb at 1.99 Å and 1 Mn at 2.19 Å", "O3": "1 Ta at 1.98 Å, 1 Nb at 1.98 Å and 1 Mn at 2.19 Å"}, "shortest_distances_of_other_pairs_Å": {"Mn–Nb": 3.1, "Mn–Ta": 3.1, "Ta–Nb": 3.12}, "lowest_mixture_of_other_formulas": [{"formula": "MnNb2O6", "space_group": "Pbcn", "share_of_atoms": 0.5, "formation_energy_eV_per_atom": -2.861, "structure_is_from": "the Materials Project"}, {"formula": "MnTa2O6", "space_group": "Pbcn", "share_of_atoms": 0.5, "formation_energy_eV_per_atom": -3.002, "structure_is_from": "the Materials Project"}], "energy_above_that_mixture_meV_per_atom": 25}, "structure": {"cell": {"a": 4.778, "c": 9.315}, "sites": [["Mn", "2a", 0, 0, 0], ["Ta", "2a", 0, 0, 0.3328], ["Nb", "2a", 0, 0, 0.6676], ["O", "4c", 0.1854, 0.1854, 0.4995], ["O", "4c", 0.2066, 0.2066, 0.1813], ["O", "4c", 0.207, 0.207, 0.8187]], "relaxed_in": "r²SCAN+U (U = 1.7 eV on Mn)", "before_relaxation": {"source": "a calculated one from the Alexandria database", "space_group": "P4_2nm", "cell": {"a": 4.846, "c": 9.403}, "sites": [["Mn", "2a", 0, 0, 0], ["Ta", "2a", 0, 0, 0.3326], ["Nb", "2a", 0, 0, 0.6679], ["O", "4c", 0.1852, 0.1852, 0.4985], ["O", "4c", 0.2058, 0.2058, 0.1819], ["O", "4c", 0.2079, 0.2079, 0.8184]]}}, "notes_on_the_results": {"notes": ["A learned potential took the relaxation's first steps, and DFT finished it. Its relaxation looked for no distortion of lower symmetry, except any that an order of spins or orbitals brings. A separate calculation of its harmonic phonons, in the same method, gave an imaginary mode. That may mean that the crystal would distort at 0 K, but in a metal or a magnet it can also be only an error of that calculation. These values are for the structure as given.", "Through its 6 O, Mn shares edges with 1 Ta and 1 Nb, and corners with 4 Ta and 4 Nb. Through its 6 O, Ta shares edges with 1 Mn and 1 Nb, and corners with 4 Mn and 4 Nb. Through its 6 O, Nb shares edges with 1 Mn and 1 Ta, and corners with 4 Mn and 4 Ta.", "The formation energy is relative to Mn's fitted energy, bcc Ta, bcc Nb and O₂'s fitted energy.", "Another structure of this formula, one from the Materials Project in space group P2_12_12, lies 25 meV per atom below the crystal. That structure has a formation energy of −2.932 eV per atom and 11.8 Å³ per atom, and is listed with 36 atoms in its primitive cell. On its own mesh of k-points, that structure's gap is 2.8 eV in r²SCAN+U (a full calculation may find another magnetic order, and a gap that differs by about 1 eV).", "Occupations of the d shells' natural orbitals, out of 1 for each spin, with U = 1.7 eV on Mn: Mn, majority 1.00, 0.99 × 2, 0.98, 0.97 and minority 0.09 × 2, 0.03 × 2, 0.02."]}, "run_times": {"relaxation_and_ground_state": ["The learned potential PET-OMat, first guess at the structure, which DFT may not use (18 atoms): 10 s on 4 vCPUs (AMD EPYC).", "r²SCAN+U single point, 9 runs (spin-polarised): from 13 s (18 atoms, 32 k-points, light settings) to 39 s (18 atoms, 192 k-points) on 4 vCPUs (AMD EPYC), summing to 4.0 min.", "r²SCAN+U single point, 3 runs (spin-polarised): from 14 s (36 atoms, 16 k-points, light settings) to 40 s (36 atoms, 96 k-points) on 16 vCPUs (AMD EPYC), summing to 72 s.", "r²SCAN+U relaxation (18 atoms, 75 k-points, spin-polarised, 7 steps): 18 s on 16 vCPUs (AMD EPYC).", "r²SCAN+U single point with band energies, 3 runs (36 atoms, spin-polarised): from 19 s (16 k-points, bands at 12 k-points) to 87 s (96 k-points, bands at 74 k-points) on 16 vCPUs (AMD EPYC), summing to 2.5 min.", "r²SCAN+U+SOC single point with band energies (36 atoms, 16 k-points, bands at 12 k-points): 57 s on 16 vCPUs (AMD EPYC).", "Together these used 96 vCPU-minutes."]}}